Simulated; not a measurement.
{"formula": "Sc3CuSi2", "space_group": "Pnma", "property": "optical response and colour of a metal", "method": {"name": "r²SCAN", "program": "dft", "known_error": "In our tests on 21 metals, its reflectance near 633 nm missed the measured one by 4 percentage points in the median, but by 19 to 28 in copper, TiN and AuAl₂, and in an earlier test by 38 in VN."}, "notes": ["The spectrum is that of independent particles, without local fields or spin–orbit coupling. The free electrons' damping isn't calculated, but taken as 0.1 eV. The transitions between bands are smeared by 0.1 eV, and their lifetimes, which would smooth peaks and dips, are left out.", "A reflectance is a flat surface's at normal incidence, and the colour is that of its mirror reflection in daylight. They and ε are means over polarisations. The film is free-standing and has that mean ε, and the sunlight is AM1.5G. The sphere is far smaller than the wavelength, and a value for a range is a mean over photon energy.", "The lowest plasmon is taken as the first energy at which ε₁ rises through zero with an ε₂ under 2, or under 5 if that zero is sharp. The strongest peak of energy loss can lie far higher. Over 8 eV ε₁ often grazes zero, so the plasmon can be many eV wide, and another zero could have counted. Its energy hasn't been tested against measurement."], "structure": {"cell": {"a": 10.612, "b": 3.968, "c": 10.482}, "sites": [["Sc", "4c", 0.0544, 0.25, 0.1204], ["Sc", "4c", 0.212, 0.25, 0.8037], ["Sc", "4c", 0.3734, 0.25, 0.0655], ["Cu", "4c", 0.1317, 0.25, 0.3638], ["Si", "4c", 0.3085, 0.25, 0.5019], ["Si", "4c", 0.4804, 0.25, 0.814]], "relaxed_in": "r²SCAN", "starting_structure": "a calculated one from the Alexandria database"}, "values": {"unscreened_plasma_energy_of_free_electrons_eV": 1.85, "least_unscreened_plasma_energy_over_polarisations_eV": 1.73, "polarisation_of_plasmon_and_onset": "along b", "lowest_plasmon_eV": 15.29, "interband_onset_eV": null, "reflectance_percent": {"450 nm": 45, "550 nm": 51, "633 nm": 53, "650 nm": 54}, "permittivity_at_633_nm": {"ε1": -0.17, "ε2": 19}, "interband_ε2": {"0.5 eV": 47, "0.75 eV": 27, "1 eV": 27, "1.25 eV": 30, "1.5 eV": 25, "2 eV": 18, "3 eV": 9.5, "5 eV": 9.6}, "plasmonic_quality_−ε1/ε2_at_633_nm": 0.01, "colour_CIELAB": {"L*": 77, "a*": 0, "b*": 6, "C*": 6}, "sunlight_absorbed_by_an_opaque_piece_percent": 48, "daylight_through_a_10_nm_film_percent": 28, "width_of_hyperbolic_range_eV": 0.0, "absorption_of_a_small_sphere_in_water_um2_per_um3": {"400 to 700 nm": 19, "700 to 1350 nm": 4.7}, "mean_interband_ε2_from_800_to_2500_nm": 29}, "ground_state": {"method": "r²SCAN", "program": "dft", "energy_above_hull_meV_per_atom": 30, "magnetic_order": "none"}, "notes_on_the_results": {"notes": ["The free electrons' plasma energy is 1.85 eV (1.9 along a, 1.9 along b and 1.7 along c). The plasmon is given for light polarised along b, where the crystal conducts best. That polarisation's ε₁ first rises through zero at 0.30 eV, but with an ε₂ of 51 that is too damped to count as a plasmon. The lowest zero that is sharp, or has little loss, is the plasmon at 15.29 eV.", "Up to 8 eV, the mean ε₂ of the transitions between bands has local peaks of 32 at 1.2 eV and 10 at 4.8 eV. For light polarised along b, the ε₂ of the transitions between bands is already over 1 at 0.3 eV, the lowest energy that is looked at, so no onset is given. A clear window, in which it stays under 1 just above the plasmon, is looked for only where the plasmon lies under 5 eV.", "At 633 nm, by axis, ε is −4.0 + 22i along a, 5.6 + 20i along b and −2.1 + 15i along c. Depending on the polarisation, it reflects 59% along a, 50% along b and 52% along c, a contrast of 9 points.", "The absorption of a small sphere of it in water has no strong, clear peak between 0.5 and 5 eV, but rises to 48 μm² per μm³ by 5 eV. The sphere's plasmon needs ε₁ near −3.5 and a small ε₂.", "From 1.42 eV to 2.56 eV, ε₁ is negative for one polarisation and positive for another, and that is the widest of several such stretches. But to count as hyperbolic it has to be larger in size than ε₂ in both, and no such range is 0.05 eV wide. Within that stretch it comes nearest at 1.64 eV, where ε is −0.51 + 27i along a, 10 + 20i along b and −5.5 + 20i along c."]}, "run_times": {"this_property": ["r²SCAN single point with independent-particle optics (24 atoms, 144 k-points, 72-point k-mesh for the optics, 310 bands, k·p interpolation between the k-points): 71 s on 16 vCPUs (AMD EPYC)."]}}